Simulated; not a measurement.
{"formula": "C12H19O4P", "space_group": "P2_1", "property": "refractive index and optical absorption", "method": {"name": "r²SCAN+rVV10 by independent particles, moved to HSE06's gap, without excitons, local fields, phonons or spin–orbit coupling", "program": "dft", "known_error": "In our tests on three crystals of molecules or rare-gas atoms the refractive index was 6 to 9% too high, partly because their relaxed cells are denser than the measured ones."}, "notes": ["The onsets rest on HSE06's gap, which is too narrow in such crystals, and leave out excitons, which lower a real edge and so take back much of that error, or reverse it. In our two tests, that gap lay 0.3 and 0.4 eV above the measured edge of absorption.", "The remaining notes are on the crystal's structure and ground state.", "In a crystal of molecules, the gap in r²SCAN+rVV10 was typically 35 to 45% narrower than by G₀W₀ in our tests."], "caution": "The crystal's structure or ground state is in some doubt; see the notes after the results.", "values": {"refractive_index_at_long_wavelengths": 1.62, "electronic_permittivity": 2.64, "refractive_index_at_589_nm": 1.65, "refractive_index_at_589_nm_by_polarisation": {"along b": 1.61, "at 28° from a": 1.64, "at 18° from c": 1.7}, "birefringence_at_long_wavelengths": 0.08, "birefringence_at_589_nm": 0.091, "abbe_number": 36, "onset_of_direct_absorption_at_1_per_μm_eV": 5.54, "onset_above_band_gap_eV": 0.02, "onset_of_direct_absorption_at_10_per_μm_eV": 5.55, "direct_absorption_at_589_nm_per_μm": 0, "efficiency_of_an_ideal_solar_cell_0.5_μm_thick_by_direct_absorption_percent": 0.0}, "structure": {"cell": {"a": 9.753, "b": 6.434, "c": 10.409, "beta": 99.71}, "sites": [["C", "2a", 0.0391, 0, 0.1771], ["C", "2a", 0.0166, 0.2782, 0.8399], ["C", "2a", 0.0666, 0.2836, 0.6089], ["C", "2a", 0.1017, 0.2159, 0.7374], ["C", "2a", 0.1026, 0.6235, 0.1589], ["C", "2a", 0.1432, 0.2232, 0.5144], ["C", "2a", 0.2154, 0.0817, 0.7654], ["C", "2a", 0.253, 0.0851, 0.5455], ["C", "2a", 0.2905, 0.0079, 0.6719], ["C", "2a", 0.3444, 0.6362, 0.6407], ["C", "2a", 0.4011, 0.842, 0.7011], ["C", "2a", 0.4635, 0.4023, 0.3446], ["H", "2a", 0.0202, 0.8887, 0.4174], ["H", "2a", 0.1199, 0.0149, 0.263], ["H", "2a", 0.086, 0.0429, 0.0929], ["H", "2a", 0.0839, 0.2708, 0.9346], ["H", "2a", 0.0437, 0.6112, 0.8144], ["H", "2a", 0.0641, 0.4647, 0.1419], ["H", "2a", 0.1159, 0.2834, 0.4161], ["H", "2a", 0.1615, 0.6634, 0.0819], ["H", "2a", 0.1736, 0.6267, 0.2522], ["H", "2a", 0.2517, 0.5882, 0.6787], ["H", "2a", 0.3104, 0.0338, 0.4706], ["H", "2a", 0.3158, 0.6495, 0.5348], ["H", "2a", 0.3872, 0.4446, 0.0429], ["H", "2a", 0.3821, 0.2894, 0.3093], ["H", "2a", 0.4254, 0.8347, 0.1035], ["H", "2a", 0.4277, 0.5556, 0.3083], ["H", "2a", 0.423, 0.8188, 0.8062], ["H", "2a", 0.4222, 0.5133, 0.6622], ["H", "2a", 0.4762, 0.405, 0.4508], ["P", "2a", 0.372, 0.113, 0.9938], ["O", "2a", 0.251, 0.0081, 0.8949], ["O", "2a", 0.3174, 0.3271, 0.0291], ["O", "2a", 0.3823, 0.9735, 0.1164], ["O", "2a", 0.4936, 0.628, 0.0586]], "relaxed_in": "r²SCAN+rVV10", "starting_structure": "a measured one from the Crystallography Open Database"}, "ground_state": {"method": "r²SCAN+rVV10", "program": "dft", "energy_above_hull_meV_per_atom": 85, "magnetic_order": "none"}, "notes_on_the_results": {"notes": ["Every transition is moved up by 0.79 eV, which makes the least direct gap 5.54 eV, as in HSE06. That is also its band gap, to within 0.02 eV.", "The transition across r²SCAN+rVV10's least direct gap, at Γ, is allowed: its Kane energy 2|p|²/m is 1.22 eV, as a mean over polarisations. Another strong transition lies only 0.13 eV higher, and isn't counted.", "The polarisations' onsets lie close together: their spread, from where one reaches 1 per μm to where all do, is 0.04 eV.", "Up to 13 eV, the mean ε₂, smoothed by 0.1 eV, has a peak of 5.9 at 6.0 eV.", "The remaining notes are on the crystal's structure and ground state.", "The crystal's relaxation moved far from the starting structure.", "Its volume ends 9% smaller and its cell's c ends 7% shorter than in the measured structure from which it began. The calculation leaves out thermal and zero-point expansion."]}, "run_times": {"this_property": ["HSE06 single point with band energies (72 atoms, 12 k-points, bands at 6 k-points): 62 s on 16 vCPUs (Intel Xeon).", "r²SCAN+rVV10 single point with independent-particle optics (72 atoms, 32 k-points, 16-point k-mesh for the optics, 259 bands, k·p interpolation between the k-points): 57 s on 16 vCPUs (Intel Xeon).", "r²SCAN+rVV10 single point with independent-particle optics (72 atoms, 32 k-points, 1 k-point for the optics, 113 empty bands): 53 s on 16 vCPUs (Intel Xeon).", "Together these used 46 vCPU-minutes."]}}